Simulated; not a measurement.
{"formula": "VNiRuRh", "space_group": "Pmmm", "property": "optical response and colour of a metal", "method": {"name": "r²SCAN", "program": "dft", "known_error": "In our tests on 21 metals, its reflectance near 633 nm missed the measured one by 4 percentage points in the median, but by 19 to 28 in copper, TiN and AuAl₂, and in an earlier test by 38 in VN."}, "notes": ["The spectrum is that of independent particles, without local fields or spin–orbit coupling. The free electrons' damping isn't calculated, but taken as 0.1 eV. The transitions between bands are smeared by 0.1 eV, and their lifetimes, which would smooth peaks and dips, are left out.", "A reflectance is a flat surface's at normal incidence, and the colour is that of its mirror reflection in daylight. They and ε are means over polarisations. The film is free-standing and has that mean ε, and the sunlight is AM1.5G. The sphere is far smaller than the wavelength, and a value for a range is a mean over photon energy.", "The lowest plasmon is taken as the first energy at which ε₁ rises through zero with an ε₂ under 2, or under 5 if that zero is sharp. The strongest peak of energy loss can lie far higher. Over 8 eV ε₁ often grazes zero, so the plasmon can be many eV wide, and another zero could have counted. Its energy hasn't been tested against measurement."], "values": {"unscreened_plasma_energy_of_free_electrons_eV": 5.17, "least_unscreened_plasma_energy_over_polarisations_eV": 4.44, "polarisation_of_plasmon_and_onset": "along c", "lowest_plasmon_eV": 9.48, "interband_onset_eV": null, "reflectance_percent": {"450 nm": 70, "550 nm": 72, "633 nm": 73, "650 nm": 73}, "permittivity_at_633_nm": {"ε1": -16, "ε2": 53}, "interband_ε2": {"0.5 eV": 51, "0.75 eV": 70, "1 eV": 81, "1.25 eV": 77, "1.5 eV": 68, "2 eV": 51, "3 eV": 27, "5 eV": 7.0}, "plasmonic_quality_−ε1/ε2_at_633_nm": 0.31, "colour_CIELAB": {"L*": 88, "a*": 0, "b*": 1, "C*": 1}, "sunlight_absorbed_by_an_opaque_piece_percent": 28, "daylight_through_a_10_nm_film_percent": 8, "width_of_hyperbolic_range_eV": 0.0, "absorption_of_a_small_sphere_in_water_um2_per_um3": {"400 to 700 nm": 6.4, "700 to 1350 nm": 2.0}, "mean_interband_ε2_from_800_to_2500_nm": 72}, "structure": {"cell": {"a": 3.519, "b": 3.732, "c": 3.835}, "sites": [["V", "1a", 0, 0, 0], ["Ni", "1g", 0, 0.5, 0.5], ["Ru", "1f", 0.5, 0.5, 0], ["Rh", "1d", 0.5, 0, 0.5]], "relaxed_in": "r²SCAN", "starting_structure": "a calculated one from the Alexandria database"}, "ground_state": {"method": "r²SCAN", "program": "dft", "energy_above_hull_meV_per_atom": 22, "magnetic_order": "none"}, "notes_on_the_results": {"notes": ["The free electrons' plasma energy is 5.17 eV (4.4 along a, 5.0 along b and 5.9 along c). The plasmon is given for light polarised along c, where the crystal conducts best. That polarisation's ε₁ first rises through zero at 1.06 eV, but with an ε₂ of 55 that is too damped to count as a plasmon. The lowest zero that is sharp, or has little loss, is the plasmon at 9.48 eV.", "Up to 8 eV, the mean ε₂ of the transitions between bands has a local peak of 83 at 1.0 eV. For light polarised along c, the ε₂ of the transitions between bands is already over 1 at 0.3 eV, the lowest energy that is looked at, so no onset is given. A clear window, in which it stays under 1 just above the plasmon, is looked for only where the plasmon lies under 5 eV.", "At 633 nm, depending on the polarisation, it reflects 74% along a, 75% along b and 70% along c, a contrast of 5 points.", "The absorption of a small sphere of it in water has no strong, clear peak between 0.5 and 5 eV, but rises to 57 μm² per μm³ by 5 eV. The sphere's plasmon needs ε₁ near −3.5 and a small ε₂.", "From 0.48 eV to 1.05 eV, ε₁ is negative for one polarisation and positive for another, and that is the widest of several such stretches. But to count as hyperbolic it has to be larger in size than ε₂ in both, and no such range is 0.05 eV wide. Within that stretch it comes nearest at 0.58 eV, where ε is 33 + 62i along a, 13 + 64i along b and −35 + 71i along c."]}, "run_times": {"this_property": ["r²SCAN single point with independent-particle optics (4 atoms, 1,152 k-points, 576-point k-mesh for the optics, 70 bands, k·p interpolation between the k-points): 71 s on 4 vCPUs (AMD EPYC)."]}}